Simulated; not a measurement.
{"subject": "Diffusion of one Mo adatom on fcc Co(111)", "series": ["Adatoms on fcc Co(111), in which the adatom changes", "Mo adatoms on metals' close-packed faces, in which the substrate's metal changes"], "substrate": "The cell has Co₆₄ and one adatom, in 10.06 × 10.06 Å at 60°, and is 21.9 Å high. It was cut from the fcc crystal (a = 3.557 Å in RPBE), with close-packed rows along x, and its lowest 32 atoms are held. In RPBE the slab's moments of over 0.3 μB are all parallel. The clean slab was relaxed in each semilocal method, also from one random shake, which found nothing lower by over 0.02 eV. No other reconstruction was tried, whatever the real face does.", "method": {"RPBE": "Plane-wave PAW in the DFT code, with a cutoff of 420 eV (the middle of a smooth one), 3 × 3 k-points centred on Γ, Gaussian smearing of 0.15 eV extrapolated to zero, and a dipole correction. Spin is collinear, with a free moment. Each site and saddle is converged to 0.03 eV/Å on DFT's own forces, and each saddle's DFT curvature along its path is negative or nearly zero, unless a doubt says otherwise. Forces had an SCF tolerance of 1e-6 eV an atom, which is looser than the default. Each energy had the default, and the program's search for lower electronic states. In a magnetic slab that search keeps the order of the slab's moments.", "r²SCAN+rVV10": "Converged in the same way at its own lattice constant (-1.5%), with a cutoff of 510 eV. Its points began at RPBE's, and it had no search of its own for other sites or paths.", "search": "The learned potential PET-OMat-S v1.0.0, corrected to this case's 15 RPBE points, proposed the structures. From 6 unlike places it found 2 sites and traced 2 paths between sites, and 1 exchange with one surface atom, of which DFT followed the lowest if it came within about 0.6 eV of the hops. Every energy here is DFT's, but which sites a saddle joins, and the stability of each point in other directions, rest on that corrected potential. An exchange that DFT didn't follow can still end far below the adatom's lowest site.", "left_out": "The energies have no zero-point or thermal part, and no spin–orbit coupling. The cell is neutral, and the surface has no defects but those named."}, "known_errors": ["Against 87 measured barriers on flat faces, mostly of metals, r²SCAN+rVV10's median error is 26% (0.08 eV), more often too high than too low, which misses our mark of 20%. Between cases that share an adatom or a substrate and differ by over 0.1 eV, it has the right order in 169 of 186 pairs, with a mean error of 47% of the mean difference. The measurements have errors too, and those of different laboratories sometimes differ severalfold. On the 67 that all three have, the median errors are 25% in r²SCAN+rVV10, 26% in PBEsol and 19% in RPBE.", "Against 26 measured adsorption energies of metal atoms, nearly all on metals, r²SCAN+rVV10's median error is 26% (0.53 eV; always guessing the measured median gives 15%), and it binds too strongly in 21. That misses our mark of 10%.", "A harder search from other starts, begun on another potential, was made for 24 random cases of this sort. It changed none of 31 barriers by over 0.03 eV, and 2 more had a value in only one of the searches. Rearranged structures are only met by chance, and it met one over 0.1 eV below the usual search's lowest in 1 of those cases. In one its lowest site was 1.6 eV (20%) higher.", "In 15 random cases on flat metals, two more layers with a finer k-mesh and more vacuum changed barriers by a mean of 0.01 eV (2% of their mean size) and at most 0.03 eV, and adsorption energies by a mean of 0.04 eV (1% or less of their mean size) and at most 0.14 eV. In 1 case the larger cell gave no barrier. In one more the two cells' lowest sites were unlike structures, 2.8 eV apart.", "In 11 random cases on flat metals, a wider cell changed barriers by a mean of 0.01 eV (3% of their mean size) and at most 0.07 eV, and adsorption energies by a mean of 0.04 eV (1% of their mean size) and at most 0.11 eV. In one more the two cells' lowest sites were unlike structures, 1.1 eV apart."], "meanings": "An adsorption energy is from the clean slab and the free atom, and is negative where the atom binds. A barrier for hopping is the highest saddle on the lowest route that was found from the adatom's lowest site to a copy of it, less that site's energy. A structure counts as rearranged, and not as a site, if an atom of the slab has left its place, or if the adatom lies over 2 Å below where it would touch the slab from above (by covalent radii).", "energies_eV": {"barrier for hopping, in the easiest direction": {"RPBE": 0.343, "r²SCAN+rVV10": 0.262}, "adsorption energy": {"RPBE": -3.524, "r²SCAN+rVV10": -3.59}}, "rates_per_second": {"about": "At 25, 100, 250 and 400 °C, for crossing one copy of that saddle from the site that its barrier counts from, by transition-state theory with no tunnelling or recrossing. Every method takes RPBE's prefactors, which treat the adatom alone, on a held slab, as a quantum harmonic oscillator. The prefactors haven't been checked against measurements, and an error of 0.1 eV in a barrier changes a rate 49-fold at 25 °C and 5.6-fold at 400 °C.", "hopping, in the easiest direction": {"prefactor": "3.3e12, 3.3e12, 3.3e12, 3.3e12 (from vibrations of 3.2, 3.2 and 6.3 THz at the site, and 3.4 and 5.9 THz across the saddle)", "RPBE": "5.2e6, 7.6e7, 1.6e9, 8.8e9", "r²SCAN+rVV10": "1.2e8, 9.5e8, 9.8e9, 3.6e10"}}, "routes_in_RPBE": {"barrier for hopping, in the easiest direction": "Routes of this height span the whole plane. On the corrected potential one of them has 2 moves, of 1.4 and 1.5 Å, and advances by (1.3, -2.2) Å."}, "sites_and_saddles_in_RPBE": {"lowest site": {"place": "an hcp hollow (above an atom of the second layer)", "nearest_neighbours_A": "3 Co at 2.22", "height_over_the_clean_slab's_outermost_atom_A": 1.62, "most_displaced_atom_of_the_slab": "Co, by 0.10 Å", "adatom's_Bader_charge_e": 0.38, "adatom's_Hirshfeld_moment_muB_along_the_top_layer's": -0.96, "change_in_the_work_function_eV": -0.8, "atoms_around_the_adatom_A": "Mo 0.00 0.00 0.00; Co 1.34 0.77 -1.59; Co 0.00 -1.55 -1.59; Co -1.34 0.77 -1.59; Co 2.50 -1.44 -1.58; Co 0.00 2.89 -1.58; Co -2.50 -1.44 -1.58; Co 0.00 0.00 -3.60; Co 3.78 0.73 -1.62; Co 2.52 2.91 -1.62; Co 1.26 -3.64 -1.62; Co -1.26 -3.64 -1.62; Co -2.52 2.91 -1.62; Co -3.78 0.73 -1.62"}, "saddle of the hop": {"energy_over_the_lowest_site_eV": 0.343, "place": "0.3 Å from a bridge", "nearest_neighbours_A": "2 Co at 2.19, 1 Co at 2.41", "height_over_the_clean_slab's_outermost_atom_A": 1.67, "most_displaced_atom_of_the_slab": "Co, by 0.13 Å", "adatom's_Bader_charge_e": 0.36, "adatom's_Hirshfeld_moment_muB_along_the_top_layer's": -1.07, "change_in_the_work_function_eV": -0.81, "adatom's_rough_share_of_the_motion_along_the_path": 0.84, "atoms_around_the_adatom_A": "Mo 0.00 0.00 0.00; Co 0.41 1.36 -1.67; Co -0.98 -1.04 -1.67; Co 1.58 -0.92 -1.56; Co -2.13 1.23 -1.60; Co 2.87 1.25 -1.64; Co 0.35 -3.11 -1.64; Co -0.93 0.53 -3.65; Co -0.91 3.44 -1.66; Co -3.44 -0.93 -1.66; Co 1.61 0.53 -3.65; Co 0.35 -1.66 -3.65; Co 1.61 3.44 -1.67; Co -2.18 -3.12 -1.67"}, "other site 1": {"energy_over_the_lowest_site_eV": 0.317, "place": "an fcc hollow (above no atom of the second layer)", "nearest_neighbours_A": "1 Co at 2.23, 2 Co at 2.24", "height_over_the_clean_slab's_outermost_atom_A": 1.69, "most_displaced_atom_of_the_slab": "Co, by 0.09 Å", "adatom's_Bader_charge_e": 0.37, "adatom's_Hirshfeld_moment_muB_along_the_top_layer's": -1.04, "change_in_the_work_function_eV": -0.82, "atoms_around_the_adatom_A": "Mo 0.00 0.00 0.00; Co -1.31 -0.77 -1.64; Co 0.02 1.53 -1.63; Co 1.33 -0.76 -1.63; Co -2.49 1.45 -1.64; Co 0.01 -2.90 -1.64; Co 2.52 1.45 -1.65; Co -1.25 0.73 -3.67; Co 0.01 -1.46 -3.67; Co 1.28 0.73 -3.67; Co -3.76 -0.73 -1.68; Co -2.50 -2.90 -1.68; Co -1.24 3.63 -1.68; Co 1.27 3.63 -1.68"}}, "clean_surface": {"work_function_eV": {"RPBE": 4.82, "r²SCAN+rVV10": 5.2}, "top_layer's_d_band_centre_from_the_Fermi_level_eV": {"RPBE": {"Co": -1.34}}, "largest_Hirshfeld_moment_of_an_atom_muB": {"RPBE": 1.76, "r²SCAN+rVV10": 1.86}}, "free_atom": {"moment_muB": {"RPBE": 6.0, "r²SCAN+rVV10": 6.0}}, "run_times": ["r²SCAN+rVV10 relaxation of a bulk metal in the DFT code (1 atoms): 13 s on 8 vCPUs (AMD EPYC).", "r²SCAN+rVV10 relaxation of a clean slab (64 atoms): 470 s on 16 vCPUs (AMD EPYC).", "RPBE relaxation of a bulk metal in the DFT code (1 atoms): 6 s on 8 vCPUs (AMD EPYC).", "RPBE relaxation of a clean slab, 2 runs (64 atoms): 52 to 285 s each on 16 vCPUs (Intel Xeon).", "search for sites and paths on the learned potential PET-OMat-S v1.0.0 (65 atoms): 162 s on 8 vCPUs (AMD EPYC).", "RPBE single points that steer the search in the DFT code, 2 runs (65 atoms): 288 to 298 s each on 16 vCPUs (AMD EPYC).", "search for sites and paths on the learned potential PET-OMat-S v1.0.0, corrected to the DFT points so far, 2 runs (65 atoms): 134 to 328 s each on 8 vCPUs (AMD EPYC).", "RPBE points that settle a minimum, and its search for lower states, in the DFT code, 2 runs (65 atoms): 366 to 499 s each on 16 vCPUs (Intel Xeon).", "RPBE points that settle a saddle, and its search for lower states, in the DFT code (65 atoms): 513 s on 16 vCPUs (AMD EPYC).", "RPBE single point of a clean slab, with the search for lower states, in the DFT code (64 atoms): 154 s on 16 vCPUs (AMD EPYC).", "RPBE states of a free atom in the DFT code (1 atoms): 9 s on 8 vCPUs (AMD EPYC).", "RPBE single points for the adatom's vibrations in the DFT code, 2 runs (65 atoms): 317 to 532 s each on 16 vCPUs (AMD EPYC, Intel Xeon).", "r²SCAN+rVV10 single point of a clean slab, with the search for lower states, in the DFT code (64 atoms): 532 s on 16 vCPUs (Intel Xeon).", "r²SCAN+rVV10 states of a free atom in the DFT code (1 atoms): 32 s on 8 vCPUs (AMD EPYC).", "r²SCAN+rVV10 points that settle a minimum, and its search for lower states, in the DFT code, 2 runs (65 atoms): 624 to 911 s each on 16 vCPUs (AMD EPYC, Intel Xeon).", "r²SCAN+rVV10 points that settle a saddle, and its search for lower states, in the DFT code (65 atoms): 1,721 s on 16 vCPUs (Intel Xeon)."]}